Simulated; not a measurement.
{"formula": "C6H6", "space_group": "Pbca", "property": "orbital make-up of the electronic states", "method": {"name": "r²SCAN+rVV10, with Löwdin's projections of the states", "program": "our DFT code", "known_error": "In our tests on 61 crystals, our DFT code and VASP agreed within 0.05 eV on a centre and 1 point on a share nine times in ten, but another choice of orbitals often changes a share by 10 to 60% of itself, and typically moves a centre by 0.1 eV, or by 0.3 for an early metal's d and 0.7 for a metal's p."}, "notes": ["Our DFT code projects the states on free atoms' orbitals, made orthogonal by Löwdin's method, and our own script averages over energy, so counts and shares are approximate.", "A shell's centre is the mean energy of the middle 80% of its filled states, over all its element's atoms, and its marks are the means around their 10% and 90% points. Its count includes its share of the bonds, so a formally empty shell has one too.", "Energies are from the valence-band top, and states are counted down to −12 eV, or −17 for C 2p. A shell may have gaps between its marks, so its centre is a mean and needn't be a level. Weight in a distant band can pull a mark far out, and the centre too.", "The shares of the highest filled and the lowest empty state are means over any states that are degenerate with them. Those within 0.3 eV can differ, since a flatter band nearby can outweigh that state.", "The rest of the states lies in shells that aren't named, such as most elements' outer s, or in no orbital, as between the atoms.", "The remaining notes are on the crystal's structure and ground state.", "In a crystal of molecules, the gap in r²SCAN+rVV10 was typically 35 to 45% narrower than by G₀W₀ in our tests."], "caution": "The crystal's structure or ground state is in some doubt; see the notes after the results.", "values": {"filled_shells": {"C 2p": {"electrons_per_atom": 3.2, "centre_eV": -4.22, "lower_mark_eV": -10.5, "upper_mark_eV": -0.4}, "H 1s": {"electrons_per_atom": 0.7, "centre_eV": -4.97, "lower_mark_eV": -9.0, "upper_mark_eV": -2.2}}, "shares_within_0.3_eV_of_the_valence_band_top_percent": {"C 2p": 99}, "shares_within_0.3_eV_of_the_conduction_band_bottom_percent": {"C 2p": 90, "H 1s": 1, "the rest": 8}, "shares_of_the_highest_filled_state_percent": {"C 2p": 100}, "shares_of_the_lowest_empty_state_percent": {"C 2p": 90, "H 1s": 1, "the rest": 10}}, "structure": {"cell": {"a": 6.575, "b": 7.322, "c": 9.195}, "sites": [["C", "8c", 0.0082, 0.0619, 0.1431], ["C", "8c", 0.1258, 0.6425, 0.455], ["C", "8c", 0.1341, 0.58, 0.5978], ["H", "8c", 0.015, 0.1094, 0.2547], ["H", "8c", 0.2233, 0.7544, 0.4215], ["H", "8c", 0.2398, 0.6418, 0.6737]], "relaxed_in": "r²SCAN+rVV10", "starting_structure": "a measured one from the Crystallography Open Database"}, "ground_state": {"method": "r²SCAN+rVV10", "program": "our DFT code", "energy_above_hull_meV_per_atom": 139, "magnetic_order": "none"}, "notes_on_the_results": {"notes": ["The remaining notes are on the crystal's structure and ground state.", "Its volume ends 10% smaller than in the measured structure from which it began. The calculation leaves out thermal and zero-point expansion.", "Another structure of this formula, one from the Materials Project in space group P-3m1, whose strongest bonds, judged by their lengths, form layers, lies 100 meV per atom below the crystal."]}, "run_times": {"this_property": ["Our DFT code, r²SCAN+rVV10 single point with density of states (48 atoms, 48 k-points, 432-point k-mesh for the density of states): 28 s on 16 vCPUs (AMD EPYC)."]}}